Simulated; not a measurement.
{"formula": "CaLaTeSe", "space_group": "R3m", "property": "Bader charges", "method": {"name": "r²SCAN+rVV10, with Bader's analysis of the density", "program": "our DFT code", "known_error": "In our tests on over 100 crystals, our DFT code's and VASP's mean charges of an element differed by 0.01 e in the median, and by about 0.3 e at most, in perchlorates, where our DFT code's match a calculation with all the electrons."}, "notes": ["A Bader charge is not an oxidation state: in a salt it's usually smaller, and in an alloy it also counts how the atoms share the space.", "Our own script averages the atoms' charges, and gives any maximum of the density on a bond between two like atoms of a non-metal or metalloid to those atoms.", "Electrons between the atoms, as in an electride, count as an atom's unless the density has a maximum there.", "The values leave out spin–orbit coupling."], "structure": {"cell": {"a": 4.341, "c": 21.821}, "sites": [["Ca", "3a", 0, 0, 0], ["La", "3a", 0, 0, 0.4873], ["Te", "3a", 0, 0, 0.2469], ["Se", "3a", 0, 0, 0.7392]], "relaxed_in": "r²SCAN+rVV10", "starting_structure": "a calculated one from the Alexandria database"}, "values": {"mean_charges_e": {"Ca": 1.44, "La": 1.55, "Te": -1.44, "Se": -1.55}, "mean_basin_volumes_Å3": {"Ca": 14.3, "La": 24.2, "Te": 43.8, "Se": 36.4}}, "ground_state": {"method": "r²SCAN+rVV10", "program": "our DFT code", "energy_above_hull_meV_per_atom": 66, "magnetic_order": "none"}, "run_times": {"this_property": ["Our DFT code, r²SCAN+rVV10 single point with Bader charges (4 atoms, 2,025 k-points): 35 s on 4 vCPUs (AMD EPYC)."]}}